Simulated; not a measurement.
{"formula": "La5InTe8", "space_group": "I-4", "property": "refractive index and optical absorption", "method": {"name": "r²SCAN+rVV10 by independent particles, moved to HSE06's gap, without excitons, local fields, phonons or spin–orbit coupling", "program": "dft", "known_error": "In our tests on 54 crystals with direct gaps over 1.2 eV, it missed the refractive index measured below the gap by 3% on average, while Abbe numbers were about a quarter too high, and absorption near the edge was often only half the measured."}, "notes": ["If p, d or f levels of Te form a band edge, spin–orbit coupling mixes them, which can brighten a weak or forbidden transition, though not one that parity forbids. r²SCAN+rVV10 misplaces the f levels of La, so the transitions from or to them are unreliable.", "The onsets share the error of HSE06's gap. In our tests on 150 semiconductors to which it gave 1 to 4 eV, HSE06 missed the measured gap by 0.3 eV on average, and was up to about 1 eV too narrow in ionic ones.", "Coordinates of k are in the reciprocal axes of the conventional cell.", "The remaining notes are on the crystal's structure and ground state.", "Without spin–orbit coupling, a narrow gap in r²SCAN+rVV10 of a compound of Sb, Te, Hg or Tl can be too wide as well as too narrow."], "caution": "Some of these results are doubtful; see the notes after them.", "structure": {"cell": {"a": 9.718, "c": 9.682}, "sites": [["La", "2a", 0, 0, 0], ["La", "8g", 0.1297, 0.2473, 0.6214], ["In", "2c", 0, 0.5, 0.25], ["Te", "8g", 0.0753, 0.3223, 0.9421], ["Te", "8g", 0.0769, 0.1697, 0.2981]], "relaxed_in": "r²SCAN+rVV10", "starting_structure": "a guess, made by putting other elements into another crystal's structure, and relaxing or resizing it with learned potentials"}, "values": {"refractive_index_at_long_wavelengths": 3.33, "electronic_permittivity": 11.1, "refractive_index_at_589_nm": 4.08, "refractive_index_at_589_nm_by_polarisation": {"across c": 4.11, "along c": 4.03}, "birefringence_at_long_wavelengths": 0.071, "birefringence_at_589_nm": 0.084, "abbe_number": null, "onset_of_direct_absorption_at_1_per_μm_eV": 1.72, "onset_above_band_gap_eV": 0.6, "onset_of_direct_absorption_at_10_per_μm_eV": 1.85, "direct_absorption_at_589_nm_per_μm": 8.3, "efficiency_of_an_ideal_solar_cell_0.5_μm_thick_by_direct_absorption_percent": 17.7}, "ground_state": {"method": "r²SCAN+rVV10", "program": "dft", "energy_above_hull_meV_per_atom": 20, "magnetic_order": "none"}, "notes_on_the_results": {"notes": ["Every transition is moved up by 0.30 eV, which makes the least direct gap 1.52 eV, as in HSE06. The band gap in HSE06 is 1.12 eV, and without phonons nothing is absorbed between the two.", "The transition across r²SCAN+rVV10's least direct gap, at a point near k = (0.45, 0.43, 0), is weak: its Kane energy 2|p|²/m is 0.03 eV, as a mean over polarisations (0.02 across c and 0.06 along c). The first transition at that point whose mean Kane energy is 1 eV or more lies 1.62 eV higher.", "The polarisations' onsets lie close together: their spread, from where one reaches 1 per μm to where all do, is 0.02 eV.", "Up to 9 eV, the mean ε₂, smoothed, has a peak of 17 at 3.5 eV.", "Light of 589 nm lies above the direct gap, so the index there is the real part of a complex one, which we haven't tested and which can change fast with the wavelength. The mean index rises by 0.4282 from 656 to 486 nm, for an Abbe number of 7.2, which doesn't count, since the crystal absorbs at or near those wavelengths.", "Sunlight (AM1.5G) offers 43.6 mA/cm² above the band gap of 1.12 eV, of which a film 500 nm thick on a mirror, with no reflection at its front, absorbs 23.6 by direct transitions. With only the radiative loss of a perfect absorber with that gap, a film's efficiency would be 17.7%. With so indirect a gap a real film also absorbs with a phonon's help, as silicon does, and could be far more efficient."]}, "run_times": {"this_property": ["HSE06 single point with band energies (14 atoms, 32 k-points, bands at 1 k-point): 90 s on 16 vCPUs (AMD EPYC).", "r²SCAN+rVV10 single point with independent-particle optics, 2 runs (14 atoms, 72 k-points): 80 s (1 k-point for the optics, 84 empty bands) and 16 min (139 empty bands) on 4 vCPUs (AMD EPYC).", "Together these used 94 vCPU-minutes."]}}